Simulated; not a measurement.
{"formula": "CaFe5O7", "space_group": "P2_1/m", "property": "electric field gradients and quadrupole couplings", "method": {"name": "r²SCAN+U (U = 2.5 eV on Fe)", "program": "dft", "known_error": "In our tests on 74 crystals, none a known magnet or with a U, 83 quadrupole couplings lay typically 10% from the measured ones, but small ones can be far off, and in four salts with nearly degenerate d orbitals Fe's Mössbauer splittings were mostly 1.6 to 3 times too large."}, "notes": ["The gradients are for atoms at rest. Vzz is the tensor's principal value of largest size. A coupling is the size of eQVzz/h, for the isotope's tabulated quadrupole moment Q (Stone, IAEA, INDC(NDS)-0833, 2021). A site's number counts its element's sites in the structure's order.", "The gradients are those of the magnetic state, whose order, uneven filling of the orbitals or slight distortion can give a site a gradient or an asymmetry that the structure's symmetry forbids. Where it makes a site's atoms differ, the largest is given. An NQR line leaves out the hyperfine field of that order, which would split it.", "The remaining notes are on the crystal's structure and ground state.", "In our tests on oxides, the gap in r²SCAN with a U missed measured ones by 0.5 eV on average, and was about as often too wide as too narrow.", "r²SCAN+U can choose the wrong magnetic order, or give one to a crystal that really has none."], "caution": "Some of these results are doubtful; see the notes after them.", "structure": {"cell": {"a": 5.326, "b": 18.02, "c": 6.077, "beta": 106.57}, "sites": [["Ca", "2e", 0.4109, 0.25, 0.1024], ["Ca", "2e", 0.4341, 0.25, 0.6085], ["Fe", "2a", 0, 0, 0], ["Fe", "2c", 0, 0, 0.5], ["Fe", "4f", 0.0841, 0.6548, 0.7697], ["Fe", "4f", 0.0787, 0.6561, 0.2706], ["Fe", "4f", 0.4456, 0.0767, 0.8614], ["Fe", "4f", 0.4501, 0.075, 0.362], ["O", "2e", 0.0776, 0.25, 0.2723], ["O", "2e", 0.0976, 0.25, 0.7685], ["O", "4f", 0.1452, 0.1037, 0.0509], ["O", "4f", 0.1497, 0.1035, 0.5229], ["O", "4f", 0.2612, 0.5241, 0.8149], ["O", "4f", 0.2594, 0.529, 0.3151], ["O", "4f", 0.3552, 0.6677, 0.6025], ["O", "4f", 0.3565, 0.6679, 0.0757]], "relaxed_in": "r²SCAN+U (U = 2.5 eV on Fe)", "starting_structure": "a calculated one from the Materials Project"}, "values": {"sites": {"Ca1": {"Vzz_1e21_V_per_m2": 3.16, "asymmetry": 0.6, "isotope": "43Ca", "quadrupole_coupling_size_MHz": 3.12, "highest_NQR_line_MHz": 0.644}, "Ca2": {"Vzz_1e21_V_per_m2": 3.19, "asymmetry": 0.66, "isotope": "43Ca", "quadrupole_coupling_size_MHz": 3.14, "highest_NQR_line_MHz": 0.643}, "Fe1": {"Vzz_1e21_V_per_m2": -3.57, "asymmetry": 0.59}, "Fe2": {"Vzz_1e21_V_per_m2": -3.24, "asymmetry": 0.68}, "Fe3": {"Vzz_1e21_V_per_m2": 2.52, "asymmetry": 0.43}, "Fe4": {"Vzz_1e21_V_per_m2": 14.7, "asymmetry": 0.35}, "Fe5": {"Vzz_1e21_V_per_m2": 9.38, "asymmetry": 0.08}, "Fe6": {"Vzz_1e21_V_per_m2": 12.0, "asymmetry": 0.11}, "O1": {"Vzz_1e21_V_per_m2": 5.04, "asymmetry": 0.85, "Vzz_axis": "along b", "isotope": "17O", "quadrupole_coupling_size_MHz": 3.12, "highest_NQR_line_MHz": 0.846}, "O2": {"Vzz_1e21_V_per_m2": -3.78, "asymmetry": 0.96, "Vzz_axis": "at 88° to its shortest bond (to Fe)", "isotope": "17O", "quadrupole_coupling_size_MHz": 2.34, "highest_NQR_line_MHz": 0.623}, "O3": {"Vzz_1e21_V_per_m2": 1.19, "asymmetry": 0.51, "Vzz_axis": "towards a neighbouring Fe", "isotope": "17O", "quadrupole_coupling_size_MHz": 0.737, "highest_NQR_line_MHz": 0.211}, "O4": {"Vzz_1e21_V_per_m2": 1.13, "asymmetry": 0.77, "Vzz_axis": "towards a neighbouring Fe", "isotope": "17O", "quadrupole_coupling_size_MHz": 0.696, "highest_NQR_line_MHz": 0.191}, "O5": {"Vzz_1e21_V_per_m2": -1.19, "asymmetry": 0.13, "Vzz_axis": "at 16° to its shortest bond (to Fe)", "isotope": "17O", "quadrupole_coupling_size_MHz": 0.737, "highest_NQR_line_MHz": 0.22}, "O6": {"Vzz_1e21_V_per_m2": -1.85, "asymmetry": 0.14, "Vzz_axis": "at 82° to its shortest bond (to Fe)", "isotope": "17O", "quadrupole_coupling_size_MHz": 1.14, "highest_NQR_line_MHz": 0.342}, "O7": {"Vzz_1e21_V_per_m2": 1.92, "asymmetry": 0.84, "Vzz_axis": "at 62° to its shortest bond (to Fe)", "isotope": "17O", "quadrupole_coupling_size_MHz": 1.19, "highest_NQR_line_MHz": 0.323}, "O8": {"Vzz_1e21_V_per_m2": -2.08, "asymmetry": 0.95, "Vzz_axis": "at 62° to its shortest bond (to Fe)", "isotope": "17O", "quadrupole_coupling_size_MHz": 1.29, "highest_NQR_line_MHz": 0.343}}}, "ground_state": {"method": "r²SCAN+U", "program": "dft", "energy_above_hull_meV_per_atom": 18, "magnetic_order": "antiferromagnetic"}, "notes_on_the_results": {"notes": ["By Löwdin's projections, O1's p orbital along the axis of Vzz holds 1.65 electrons, and the two across it 1.74 each on average; O2's p orbital along the axis of Vzz holds 1.77 electrons, and the two across it 1.70 each on average; O8's p orbital along the axis of Vzz holds 1.75 electrons, and the two across it 1.72 each on average. These counts move charge from anions to cations, so they compare only between sites with like neighbours, and to about 0.03 electron. In our tests an imbalance of under 0.2 electron followed the gradient poorly.", "Where the asymmetry is near 1, Vzz's sign and axis say little.", "The remaining notes are on the crystal's structure and ground state.", "Another structure of this formula, one from the Materials Project in space group P2_1/m too but with its atoms arranged differently, lies 10 meV per atom below the crystal.", "The lowest calculated mixture of competing phases rests on the fitted energy of Fe, with which that metal's compounds are usually off by 0.1 eV for each of its atoms, and seldom by over 0.3. Alloys and other metal-rich compounds of Fe are left out in r²SCAN+U, and one of them might lower the mixture.", "The electrons with a U may settle in several states, and this is the lowest that a search found in this cell."]}, "run_times": {"this_property": ["r²SCAN+U single point with electric field gradients (52 atoms, 84 k-points, spin-polarised): 3.7 min on 16 vCPUs (AMD EPYC).", "r²SCAN+U single point (52 atoms, 84 k-points, spin-polarised): 7.2 min on 16 vCPUs (Intel Xeon).", "Together these used 2.9 vCPU-hours."]}}